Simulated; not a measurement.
{"formula": "Y5Sn3", "space_group": "P6_3/mcm", "property": "formation and cohesive energy", "units": {"formation energy": "eV per atom", "cohesive energy": "eV per atom"}, "notes": ["The measured volume is a single paper's, mostly at room temperature, and other papers' can differ from it by 1 or 2%.", "These energies are for 0 K, without zero-point motion, and without spin–orbit coupling unless their method names it.", "The starting structure is a measured one from the Crystallography Open Database, with 16 atoms in the primitive cell.", "Each ground state has the lowest of a few collinear magnetic orders, which needn't be the real crystal's.", "A method without structure_from relaxed the crystal itself. Its time sums all of its runs on this crystal, with any search of magnetic orders. A method with structure_from starts from that ground state, whose runs its time leaves out, and so does one with relaxed_again_from, which then relaxes the crystal by its own method. Runs on elements and free atoms, which many crystals share, are mostly left out too. Machines differ, so like runs' times can differ severalfold. K-points are counted before symmetry."], "notes_on_several_methods": [{"methods": ["r²SCAN", "r²SCAN+D3", "r²SCAN+D4", "r²SCAN, corrected for spin–orbit coupling"], "note": "r²SCAN puts grey tin, the reference for Sn, too far below white tin, so a metal's formation energy can be about 0.1 eV too high for each Sn atom."}], "calculated": {"learned potentials": [{"method": "MACE-MPA-0 (a learned potential that was trained on PBE), at its own relaxed structure and not DFT's", "program": "UPET 0.3.1; MACE 0.3.16; ASE 3.30", "values": {"formation energy": -0.774}, "vCPU_hours": 0.3, "longest_run": "The learned potentials MACE-MPA-0, PET-MAD, PET-OMat and PET-OMATPES, relaxation in each (36 atoms): 48 s on 4 vCPUs (AMD EPYC)", "time_is_shared_with": ["PET-OMATPES", "PET-OMat"]}, {"method": "PET-OMat (a learned potential that was trained on PBE), at its own relaxed structure and not DFT's", "program": "UPET 0.3.1; MACE 0.3.16; ASE 3.30", "values": {"formation energy": -0.789}, "vCPU_hours": 0.3, "longest_run": "The learned potentials MACE-MPA-0, PET-MAD, PET-OMat and PET-OMATPES, relaxation in each (36 atoms): 48 s on 4 vCPUs (AMD EPYC)", "time_is_shared_with": ["PET-OMATPES", "MACE-MPA-0"]}, {"method": "PET-OMATPES (a learned potential that was trained on r²SCAN), at its own relaxed structure and not DFT's", "program": "UPET 0.3.1; MACE 0.3.16; ASE 3.30", "values": {"formation energy": -0.886}, "vCPU_hours": 0.3, "longest_run": "The learned potentials MACE-MPA-0, PET-MAD, PET-OMat and PET-OMATPES, relaxation in each (36 atoms): 48 s on 4 vCPUs (AMD EPYC)", "time_is_shared_with": ["PET-OMat", "MACE-MPA-0"]}], "the local density approximation": [{"method": "LDA", "program": "our DFT code", "notes": ["Its PAW files were made for PBE, and in tests two programs' LDA formation energies typically differed by 0.01 eV per atom, and by 0.02 in oxides."], "values": {"formation energy": -0.84}, "volume_above_measured_percent": -4.6, "magnetic_order": "none", "vCPU_hours": 0.15, "longest_run": "Our DFT code, LDA single point (16 atoms, 288 k-points): 17 s on 4 vCPUs (AMD EPYC)"}], "GGAs": [{"method": "BLYP", "program": "our DFT code", "values": {"formation energy": -0.683}, "volume_above_measured_percent": 6.4, "magnetic_order": "none", "vCPU_hours": 0.48, "longest_run": "Our DFT code, BLYP single point (32 atoms, 48 k-points, spin-polarised, light settings): 34 s on 16 vCPUs (AMD EPYC)"}, {"method": "PBE", "program": "VASP 6.6.1", "values": {"formation energy": -0.777}, "volume_above_measured_percent": 2.3, "magnetic_order": "none"}, {"method": "PBE", "program": "our DFT code", "values": {"formation energy": -0.777}, "volume_above_measured_percent": 2.3, "magnetic_order": "none", "vCPU_hours": 0.49, "longest_run": "Our DFT code, PBE single point (16 atoms, 96 k-points, spin-polarised, light settings): 45 s on 4 vCPUs (AMD EPYC)"}, {"method": "PBEsol", "program": "our DFT code", "values": {"formation energy": -0.825}, "volume_above_measured_percent": -1.7, "magnetic_order": "none", "vCPU_hours": 0.43, "longest_run": "Our DFT code, PBEsol single point (16 atoms, 96 k-points, spin-polarised, light settings): 29 s on 4 vCPUs (AMD EPYC)"}, {"method": "PBEsol", "program": "VASP 6.6.1", "values": {"formation energy": -0.824}, "volume_above_measured_percent": -1.7, "magnetic_order": "none"}, {"method": "revPBE", "program": "our DFT code", "values": {"formation energy": -0.754}, "volume_above_measured_percent": 4.4, "magnetic_order": "none", "vCPU_hours": 0.54, "longest_run": "Our DFT code, revPBE single point (16 atoms, 96 k-points, spin-polarised, light settings): 46 s on 4 vCPUs (AMD EPYC)"}, {"method": "RPBE", "program": "our DFT code", "values": {"formation energy": -0.745}, "volume_above_measured_percent": 5.2, "magnetic_order": "none", "vCPU_hours": 0.41, "longest_run": "Our DFT code, RPBE single point (16 atoms, 96 k-points, spin-polarised, light settings): 45 s on 4 vCPUs (AMD EPYC)"}], "GGAs with dispersion forces": [{"method": "BEEF-vdW", "program": "VASP 6.6.1", "values": {"formation energy": -0.738}, "volume_above_measured_percent": 2.5, "magnetic_order": "none"}, {"method": "optB86b-vdW", "program": "VASP 6.6.1", "values": {"formation energy": -0.82}, "volume_above_measured_percent": -0.3, "magnetic_order": "none"}, {"method": "PBE+D3", "program": "our DFT code", "values": {"formation energy": -0.82}, "volume_above_measured_percent": -1.2, "magnetic_order": "none", "vCPU_hours": 0.39, "longest_run": "Our DFT code, PBE+D3 single point (16 atoms, 96 k-points, spin-polarised, light settings): 47 s on 4 vCPUs (AMD EPYC)"}, {"method": "rev-vdW-DF2", "program": "VASP 6.6.1", "values": {"formation energy": -0.816}, "volume_above_measured_percent": 0.0, "magnetic_order": "none"}, {"method": "revPBE+D3", "program": "our DFT code", "values": {"formation energy": -0.83}, "volume_above_measured_percent": -2.2, "magnetic_order": "none", "vCPU_hours": 0.57, "longest_run": "Our DFT code, revPBE+D3 single point (32 atoms, 48 k-points, spin-polarised, light settings): 38 s on 16 vCPUs (Intel Xeon)"}, {"method": "rVV10", "program": "VASP 6.6.1", "values": {"formation energy": -0.72}, "volume_above_measured_percent": 3.1, "magnetic_order": "none"}, {"method": "vdW-DF-cx", "program": "VASP 6.6.1", "values": {"formation energy": -0.833}, "volume_above_measured_percent": -1.4, "magnetic_order": "none"}, {"method": "vdW-DF2", "program": "VASP 6.6.1", "values": {"formation energy": -0.625}, "volume_above_measured_percent": 7.9, "magnetic_order": "none"}, {"method": "vdW-DF3-opt2", "program": "VASP 6.6.1", "values": {"formation energy": -0.815}, "volume_above_measured_percent": -0.4, "magnetic_order": "none"}, {"method": "BEEF-vdW, with its ensemble's spread", "program": "VASP 6.6.1", "relaxed_again_from": "r²SCAN", "uncertainty_of_the_calculation": {"formation energy": 0.14}, "values": {"formation energy": -0.738}}], "meta-GGAs": [{"method": "LAK", "program": "VASP 6.6.1", "values": {"formation energy": -0.728}, "volume_above_measured_percent": 6.0, "magnetic_order": "none", "notes_on_the_results": {"notes": ["Its formation energy is from hcp Y (space group P6_3/mmc, ferromagnetic in LAK, unlike the real metal) and grey Sn (space group Fd-3m)."]}}, {"method": "r²SCAN", "program": "our DFT code", "values": {"formation energy": -0.866, "cohesive energy": 4.66}, "volume_above_measured_percent": 2.1, "magnetic_order": "ferromagnetic, undecided", "vCPU_hours": 1.5, "longest_run": "Our DFT code, r²SCAN single point (16 atoms, 96 k-points, spin-polarised, light settings): 2.2 min on 4 vCPUs (AMD EPYC)"}, {"method": "r²SCAN", "program": "VASP 6.6.1", "values": {"formation energy": -0.868, "cohesive energy": 4.66}, "volume_above_measured_percent": 2.3, "magnetic_order": "ferromagnetic, undecided"}, {"method": "r²SCAN", "program": "ABINIT 10.8.3", "values": {"formation energy": -0.868}, "volume_above_measured_percent": 2.2, "magnetic_order": "ferromagnetic, undecided"}, {"method": "r²SCAN+D3", "program": "our DFT code", "values": {"formation energy": -0.896}, "volume_above_measured_percent": 0.5, "magnetic_order": "none", "vCPU_hours": 1.9, "longest_run": "Our DFT code, r²SCAN+D3 single point (32 atoms, 48 k-points, spin-polarised, light settings): 2.3 min on 16 vCPUs (AMD EPYC)", "notes_on_the_results": {"notes": ["Its formation energy is from hcp Y (space group P6_3/mmc, ferromagnetic in r²SCAN+D3, unlike the real metal; the moments lower it by about 40 meV per atom) and grey Sn (space group Fd-3m)."]}}, {"method": "r²SCAN+D4", "program": "our DFT code", "values": {"formation energy": -0.882}, "volume_above_measured_percent": 1.3, "magnetic_order": "ferromagnetic, undecided", "vCPU_hours": 2.5, "longest_run": "Our DFT code, r²SCAN+D4 single point (32 atoms, 48 k-points, spin-polarised, light settings): 5.3 min on 16 vCPUs (AMD EPYC)", "notes_on_the_results": {"notes": ["Its formation energy is from hcp Y (space group P6_3/mmc, ferromagnetic in r²SCAN+D4, unlike the real metal; the moments lower it by about 40 meV per atom) and grey Sn (space group Fd-3m)."]}}, {"method": "r²SCAN+rVV10", "program": "our DFT code", "values": {"formation energy": -0.895, "cohesive energy": 4.91}, "volume_above_measured_percent": 1.0, "magnetic_order": "ferromagnetic, undecided", "vCPU_hours": 2.8, "longest_run": "Our DFT code, r²SCAN+rVV10 single point (32 atoms, 48 k-points, spin-polarised, light settings): 3.2 min on 16 vCPUs (AMD EPYC)", "notes_on_the_results": {"notes": ["Its formation energy is from hcp Y (space group P6_3/mmc, ferromagnetic in r²SCAN+rVV10, unlike the real metal; the moments lower it by about 40 meV per atom) and grey Sn (space group Fd-3m)."]}}, {"method": "r²SCAN+rVV10, corrected for spin–orbit coupling", "program": "our DFT code", "structure_from": "r²SCAN+rVV10", "spin_orbit_shift_from": {"formation energy": "r²SCAN+rVV10+SOC in our DFT code", "cohesive energy": "r²SCAN+rVV10+SOC in our DFT code"}, "values": {"formation energy": -0.897}, "vCPU_hours": 1.0, "longest_run": "Our DFT code, r²SCAN+rVV10+SOC single point with density of states (16 atoms, 80 k-points, 640-point k-mesh for the density of states): 3.8 min on 16 vCPUs (AMD EPYC)", "notes_on_the_results": {"notes": ["Its formation energy is from hcp Y (space group P6_3/mmc, ferromagnetic in r²SCAN+rVV10, unlike the real metal; the moments lower it by about 40 meV per atom) and grey Sn (space group Fd-3m)."]}}, {"method": "r²SCAN, corrected for spin–orbit coupling", "program": "our DFT code", "structure_from": "r²SCAN", "spin_orbit_shift_from": {"formation energy": "r²SCAN+SOC in our DFT code", "cohesive energy": "r²SCAN+SOC in our DFT code"}, "values": {"formation energy": -0.868}, "vCPU_hours": 1.3, "longest_run": "Our DFT code, r²SCAN+SOC single point with density of states (16 atoms, 80 k-points, 640-point k-mesh for the density of states): 4.9 min on 16 vCPUs (AMD EPYC)"}], "hybrid functionals": [{"method": "B3LYP", "program": "our DFT code", "values": {"formation energy": -0.816}, "volume_above_measured_percent": 4.5, "magnetic_order": "none", "vCPU_hours": 6.1, "longest_run": "Our DFT code, B3LYP relaxation (16 atoms, 36 k-points, 4 steps): 6.9 min on 16 vCPUs (Intel Xeon)", "notes_on_the_results": {"notes": ["Its formation energy is from hcp Y (space group P6_3/mmc, antiferromagnetic in the lowest state that our search found in B3LYP, unlike the real metal) and grey Sn (space group Fd-3m)."]}}, {"method": "HSE06", "program": "our DFT code", "values": {"formation energy": -0.879}, "volume_above_measured_percent": 1.6, "magnetic_order": "none", "vCPU_hours": 4.5, "longest_run": "Our DFT code, HSE06 single point (16 atoms, 36 k-points, spin-polarised): 4.0 min on 16 vCPUs (Intel Xeon)", "notes_on_the_results": {"notes": ["Its formation energy is from hcp Y (space group P6_3/mmc, ferromagnetic in the lowest state that our search found in HSE06, unlike the real metal; the moments lower it by about 50 meV per atom) and grey Sn (space group Fd-3m)."]}}, {"method": "HSE06", "program": "VASP 6.6.1", "values": {"formation energy": -0.879}, "volume_above_measured_percent": 1.5, "magnetic_order": "none", "notes_on_the_results": {"notes": ["Its formation energy is from hcp Y (space group P6_3/mmc, ferromagnetic in the lowest state that our search found in HSE06, unlike the real metal; the moments lower it by about 50 meV per atom) and grey Sn (space group Fd-3m)."]}}, {"method": "HSE06+D3", "program": "our DFT code", "values": {"formation energy": -0.985}, "volume_above_measured_percent": -3.5, "magnetic_order": "none", "vCPU_hours": 5.9, "longest_run": "Our DFT code, HSE06+D3 relaxation (16 atoms, 36 k-points, 5 steps): 4.4 min on 16 vCPUs (AMD EPYC)", "notes_on_the_results": {"notes": ["Its formation energy is from hcp Y (space group P6_3/mmc, antiferromagnetic in the lowest state that our search found in HSE06+D3, unlike the real metal) and grey Sn (space group Fd-3m)."]}}, {"method": "HSEsol", "program": "our DFT code", "values": {"formation energy": -0.924}, "volume_above_measured_percent": -1.2, "magnetic_order": "none", "vCPU_hours": 4.6, "longest_run": "Our DFT code, HSEsol relaxation (16 atoms, 36 k-points, 5 steps): 4.5 min on 16 vCPUs (AMD EPYC)", "notes_on_the_results": {"notes": ["Its formation energy is from hcp Y (space group P6_3/mmc, ferromagnetic in the lowest state that our search found in HSEsol, unlike the real metal) and grey Sn (space group Fd-3m)."]}}, {"method": "PBE0", "program": "our DFT code", "values": {"formation energy": -0.883}, "volume_above_measured_percent": 1.4, "magnetic_order": "none", "vCPU_hours": 9.4, "longest_run": "Our DFT code, PBE0 single point (16 atoms, 36 k-points, spin-polarised): 16 min on 16 vCPUs (Intel Xeon)", "notes_on_the_results": {"notes": ["Its formation energy is from hcp Y (space group P6_3/mmc, ferromagnetic in the lowest state that our search found in PBE0, unlike the real metal) and grey Sn (space group Fd-3m)."]}}, {"method": "r²SCAN0", "program": "our DFT code", "values": {"formation energy": -0.916}, "volume_above_measured_percent": 1.6, "magnetic_order": "none", "vCPU_hours": 6.6, "longest_run": "Our DFT code, r²SCAN0 single point (16 atoms, 36 k-points, spin-polarised): 5.7 min on 16 vCPUs (AMD EPYC)", "notes_on_the_results": {"notes": ["Its formation energy is from hcp Y (space group P6_3/mmc, antiferromagnetic in the lowest state that our search found in r²SCAN0, unlike the real metal) and grey Sn (space group Fd-3m)."]}}, {"method": "r²SCANh", "program": "our DFT code", "values": {"formation energy": -0.889}, "volume_above_measured_percent": 1.9, "magnetic_order": "none", "vCPU_hours": 6.1, "longest_run": "Our DFT code, r²SCANh relaxation (16 atoms, 36 k-points, 4 steps): 6.5 min on 16 vCPUs (AMD EPYC)", "notes_on_the_results": {"notes": ["Its formation energy is from hcp Y (space group P6_3/mmc, ferromagnetic in the lowest state that our search found in r²SCANh, unlike the real metal; the moments lower it by about 75 meV per atom) and grey Sn (space group Fd-3m)."]}}, {"method": "HSE06, corrected for spin–orbit coupling", "program": "our DFT code", "structure_from": "HSE06", "spin_orbit_shift_from": {"formation energy": "r²SCAN+SOC in our DFT code"}, "values": {"formation energy": -0.881}, "vCPU_hours": 0.15, "longest_run": "Our DFT code, r²SCAN+SOC single point with density of states (16 atoms, 80 k-points, 640-point k-mesh for the density of states): 33 s on 16 vCPUs (Intel Xeon)", "notes_on_the_results": {"notes": ["Its formation energy is from hcp Y (space group P6_3/mmc, ferromagnetic in the lowest state that our search found in HSE06, unlike the real metal; the moments lower it by about 50 meV per atom) and grey Sn (space group Fd-3m)."]}}]}, "without_a_value": [{"methods": ["AM05 in VASP"], "why": "Our set-up doesn't run it."}, {"methods": ["optB88-vdW in VASP"], "why": "Our set-up doesn't run it."}, {"methods": ["SCAN in VASP"], "why": "It gave no result. The electrons did not reach self-consistency."}, {"methods": ["revTPSS in VASP"], "why": "Our set-up doesn't run it."}, {"methods": ["r²SCAN-L in VASP"], "why": "Our set-up doesn't run it."}, {"methods": ["OFR2 in VASP"], "why": "Our set-up doesn't run it."}, {"methods": ["AFQMC on cohesion, on r²SCAN in our DFT code"], "why": "Our set-up doesn't run it: As it's set up here, AFQMC walks closed shells at one k-point, so it takes only an insulator without moments, and this crystal isn't one."}, {"methods": ["diffusion Monte Carlo on cohesion, on r²SCAN in our DFT code"], "why": "Our set-up doesn't run it: As it's set up here, diffusion Monte Carlo takes only an insulator without moments, and this crystal isn't one."}, {"methods": ["the RPA on formation and cohesion, on r²SCAN in our DFT code"], "why": "Our set-up doesn't run it: For the cell of this crystal, with 16 atoms in 458 Å³, one of the RPA's runs could outlast the 20 hours on 32 vCPUs that a run is given here. The time also goes by a cell's electrons and its symmetry, and is longer for a metal, a magnet or a narrow gap, which take a finer k-mesh here. That goes by its ground state in r²SCAN, and not by the real crystal."}], "notes_on_the_results": {"notes_on_several_methods": [{"methods": ["r²SCAN", "r²SCAN, corrected for spin–orbit coupling"], "note": "Its formation energy is from hcp Y (space group P6_3/mmc, ferromagnetic in r²SCAN, unlike the real metal; the moments lower it by about 40 meV per atom) and grey Sn (space group Fd-3m)."}]}}